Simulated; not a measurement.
{"formula": "MgFeTiO4", "space_group": "P4_1", "property": "Bader charges", "method": {"name": "r²SCAN+U (U = 2.5 eV on Fe and 1.4 eV on Ti), with Bader's analysis of the density", "program": "our DFT code", "known_error": "In our tests on over 100 crystals, our DFT code's and VASP's mean charges of an element differed by 0.01 e in the median, and by about 0.3 e at most, in perchlorates, where our DFT code's match a calculation with all the electrons."}, "notes": ["A Bader charge is not an oxidation state: in a salt it's usually smaller, and in an alloy it also counts how the atoms share the space.", "Our own script averages the atoms' charges, and gives any maximum of the density on a bond between two like atoms of a non-metal or metalloid to those atoms.", "The remaining notes are on the crystal's structure and ground state.", "In our tests on oxides, the gap in r²SCAN with a U missed measured ones by 0.5 eV on average, and was about as often too wide as too narrow.", "r²SCAN+U can choose the wrong magnetic order, or give one to a crystal that really has none.", "With a U, an order of the d orbitals can distort a crystal far more than it really does."], "caution": "The crystal's structure or ground state is in some doubt; see the notes after the results.", "values": {"mean_charges_e": {"Mg": 1.75, "Fe": 1.46, "Ti": 2.37, "O": -1.4}, "mean_basin_volumes_Å3": {"Mg": 5.3, "Fe": 9.3, "Ti": 6.8, "O": 14.0}}, "structure": {"cell": {"a": 6.041, "c": 8.471}, "sites": [["Mg", "4a", 0.2409, 0.2505, 0], ["Fe", "4a", 0.2506, 0.4966, 0.3781], ["Ti", "4a", 0.0039, 0.2632, 0.6204], ["O", "4a", 0.0085, 0.2257, 0.3934], ["O", "4a", 0.0236, 0.7576, 0.3592], ["O", "4a", 0.2273, 0.4791, 0.6318], ["O", "4a", 0.2394, 0.5338, 0.118]], "relaxed_in": "r²SCAN+U (U = 2.5 eV on Fe and 1.4 eV on Ti)", "starting_structure": "a calculated one from the Open Quantum Materials Database"}, "ground_state": {"method": "r²SCAN+U", "program": "our DFT code", "energy_above_hull_meV_per_atom": 23, "magnetic_order": "antiferromagnetic"}, "notes_on_the_results": {"notes": ["The remaining notes are on the crystal's structure and ground state.", "The crystal's relaxation began in space group P4_122 with 28 atoms in the primitive cell, and didn't keep that symmetry.", "The lowest calculated mixture of competing phases rests on the fitted energy of Fe, with which that metal's compounds are usually off by 0.1 eV for each of its atoms, and seldom by over 0.3. Alloys and other metal-rich compounds of Fe are left out in r²SCAN+U, and one of them might lower the mixture."]}, "run_times": {"this_property": ["Our DFT code, r²SCAN+U single point with Bader charges (56 atoms, 54 k-points, spin-polarised): 94 s on 16 vCPUs (Intel Xeon)."]}}